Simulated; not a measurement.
{"material": "amorphous Ge₁₉Te₅₄Se₂₇", "family": "selector and phase-change alloys", "design": {"base": "Te", "second": "Ge", "second_percent": 19, "third": "Se", "third_percent": 27, "fourth": null, "fourth_percent": 0}, "nominal_atomic_percent": {"Ge": 19.0, "Se": 27.0, "Te": 54.0}, "method": "One cell of this glass, which learned potentials quenched from the melt and DFT then relaxed. One cell's values scatter about the glass's. The melts were cooled under a load, which was chosen to bring six trial glasses near their measured densities. So fast a quench leaves more disorder than a real glass has, and the composition may really crystallise or unmix. VASP then calculated the cells in r²SCAN+rVV10 at one k-point, without spin. A cell counts as relaxed if no force is over 0.15 eV/Å. A learned potential proposes how the ions follow a strain or a field, and directions in which it slides are pinned. That can leave one cell's modulus a fifth too high. The moduli are Voigt's averages, an upper bound. Neighbours are counted within 0.4 Å of the sum of their covalent radii but not across four-membered rings, and their means are over the atoms. The mean bond length averages each kind of bond's median. The formation energy is from the elements' crystals and molecules, whose runs had their own cutoff and k-meshes, with no correction. The electrons' responses are plain r²SCAN's. The spectrum is of independent electrons on a finer mesh, with the empty bands raised by HSE06's shift. Tauc's line is fitted where α is 100,000 to 400,000 per cm. The index is at 1550 nm, from that spectrum alone. The index leaves out the defects' absorption, below the Tauc gap or under 0.25 eV in r²SCAN. A nearly gapless cell's index can be a fifth from the others'.", "check_against_measurements": {"summary": "Against measurements on chalcogenide films and glasses, this method's mean error, and its root-mean-square error in a change, were: density 3% low and 4% (32 cases, and 1 with no value); Young's modulus 14% low and 20% (32 cases); index 7% high and 11% (18 cases); dielectric constant κ 4% high and 24% (8 cases, and 2 with no value); Tauc gap 22% low and 29% (27 cases). Over amorphous materials of all sorts, they were 1% high and 2% for 50 bond lengths, and 1% high and 13% for 53 coordination numbers. Between like materials the Tauc gap did no better than predicting no change. There were too few cases to judge dielectric constant κ. No formation energy or thermal conductivity was compared.", "properties": {"density": {"bar": "met", "least_change_taken_as_resolved": "10%"}, "Young's modulus": {"bar": "missed, with an error in a change of 20%, against a bar of 13% and 44% for predicting no change", "least_change_taken_as_resolved": "22%"}, "refractive index": {"bar": "missed, with an error in a change of 11%, against a bar of 3.5% and 22% for predicting no change", "least_change_taken_as_resolved": "13%"}, "mean bond length": {"bar": "missed, with an error in a change of 2.7% among films, against a bar of 2% and 22% for predicting no change", "least_change_taken_as_resolved": "4%"}, "mean coordination number": {"bar": "missed, with an error in a change of 13% (15% among films), against a bar of 10% and 69% for predicting no change", "least_change_taken_as_resolved": "17%"}}, "failed": {"Tauc gap, between like materials": "an error in a change of 29%, against a bar of 9% and 24% for predicting no change"}}, "atoms_in_the_cell": {"Ge": 19, "Se": 27, "Te": 54}, "density_g_per_cm3": 5.184, "youngs_modulus_gpa": 22.484, "mean_coordination": 2.42, "mean_bond_length_angstrom": 2.591, "formation_energy_ev_per_atom": -0.025, "refractive_index": 3.576, "tauc_gap_ev": 0.924, "bulk_modulus_gpa": 15.371, "shear_modulus_gpa": 8.949, "hse06_gap_between_levels_at_gamma_ev": 1.237, "failures": ["It gave no response to a field. The electrons didn't reach self-consistency."], "structure_from_the_learned_potential": {"cubic_cell_side_angstrom": 14.863, "positions_angstrom": {"Ge": [[6.546, 3.019, 8.665], [5.147, 10.539, 6.18], [11.907, 3.076, 3.151], [3.745, 6.962, 13.036], [6.609, 5.083, 11.847], [11.165, 11.966, 4.718], [12.428, 1.176, 14.652], [5.473, 0.352, 11.078], [14.33, 13.359, 1.13], [7.48, 12.71, 3.851], [2.867, 9.299, 8.595], [10.873, 1.496, 6.145], [3.583, 2.772, 12.988], [5.969, 14.389, 7.532], [5.329, 4.362, 0.492], [7.443, 13.21, 13.298], [12.573, 11.088, 13.329], [10.812, 8.512, 6.081], [14.127, 5.805, 2.806]], "Se": [[13.144, 3.08, 1.083], [8.003, 4.253, 10.087], [9.725, 13.71, 3.983], [1.313, 10.854, 7.566], [3.747, 0.206, 12.694], [14.685, 11.798, 14.247], [4.226, 0.604, 6.439], [12.101, 14.147, 1.146], [4.715, 2.301, 9.979], [7.636, 0.37, 12.031], [1.18, 0.165, 0.99], [7.785, 1.061, 7.944], [12.7, 1.377, 4.595], [5.344, 13.306, 9.629], [14.135, 0.767, 13.04], [5.013, 6.694, 0.142], [9.866, 10.699, 6.323], [10.33, 1.676, 13.663], [9.658, 2.623, 2.526], [12.314, 5.169, 4.255], [3.51, 2.884, 0.61], [5.121, 10.024, 8.65], [6.624, 3.41, 13.555], [4.411, 5.653, 11.144], [1.954, 8.719, 10.672], [6.945, 12.445, 6.398], [0.744, 3.849, 2.681]], "Te": [[14.302, 0.812, 9.071], [6.908, 0.791, 1.071], [12.447, 10.461, 2.97], [13.201, 9.286, 6.793], [14.645, 12.127, 3.422], [3.835, 9.483, 12.396], [8.753, 13.572, 0.643], [6.172, 10.074, 14.51], [10.45, 10.633, 14.749], [11.372, 1.832, 10.051], [14.423, 4.465, 11.085], [6.932, 8.472, 5.537], [2.617, 10.763, 1.782], [14.662, 7.009, 6.554], [10.254, 7.779, 3.586], [11.527, 6.473, 9.625], [0.066, 2.855, 7.401], [10.927, 11.254, 9.165], [8.712, 2.371, 4.89], [14.332, 11.794, 9.649], [8.677, 11.177, 12.183], [12.115, 12.794, 11.319], [8.523, 6.787, 0.176], [3.981, 13.035, 3.231], [5.147, 9.758, 2.239], [2.743, 12.979, 6.772], [2.168, 14.653, 9.005], [10.833, 3.475, 7.911], [13.625, 8.936, 12.355], [8.331, 9.768, 3.217], [8.281, 12.108, 9.543], [5.636, 4.377, 6.629], [5.655, 6.952, 7.796], [6.393, 4.553, 2.866], [2.385, 4.09, 4.603], [6.098, 0.348, 3.633], [4.189, 5.992, 3.729], [1.498, 4.475, 9.154], [10.862, 14.147, 7.599], [2.904, 7.244, 6.997], [10.809, 5.264, 0.317], [11.108, 3.704, 12.279], [11.059, 7.956, 11.937], [1.203, 8.266, 0.885], [13.147, 6.926, 0.586], [4.978, 12.561, 13.885], [0.748, 7.659, 3.806], [7.906, 7.28, 12.395], [1.522, 12.941, 11.062], [1.278, 6.337, 13.586], [1.929, 0.002, 3.419], [13.006, 13.203, 6.115], [9.445, 7.199, 7.88], [0.569, 3.062, 13.293]]}}, "structure_relaxed_by_dft": {"cubic_cell_side_angstrom": 14.936, "positions_angstrom": {"Ge": [[6.584, 3.047, 8.692], [5.115, 10.662, 6.124], [11.904, 3.011, 3.158], [3.871, 7.059, 12.933], [6.696, 5.117, 11.853], [11.258, 12.111, 4.763], [12.505, 1.198, 14.754], [5.51, 0.373, 11.124], [14.405, 13.484, 1.24], [7.562, 12.688, 3.84], [2.886, 9.375, 8.566], [10.857, 1.416, 6.153], [3.722, 2.871, 12.971], [5.903, 14.485, 7.577], [5.33, 4.472, 0.431], [7.559, 13.327, 13.341], [12.561, 11.165, 13.54], [10.861, 8.606, 6.097], [14.084, 5.805, 3.035]], "Se": [[13.241, 3.066, 1.147], [8.073, 4.264, 10.1], [9.745, 13.789, 4.0], [1.316, 10.855, 7.535], [3.858, 0.295, 12.815], [14.697, 11.836, 14.458], [4.131, 0.622, 6.533], [12.135, 14.197, 1.117], [4.755, 2.34, 10.034], [7.712, 0.397, 12.031], [1.133, 0.279, 1.032], [7.751, 1.052, 7.979], [12.724, 1.347, 4.63], [5.327, 13.388, 9.69], [14.21, 0.864, 13.115], [5.192, 6.804, 14.884], [9.891, 10.803, 6.329], [10.405, 1.698, 13.754], [9.683, 2.518, 2.495], [12.208, 5.105, 4.337], [3.438, 3.096, 0.526], [5.146, 10.095, 8.612], [6.564, 3.416, 13.563], [4.531, 5.739, 11.057], [1.998, 8.743, 10.661], [6.885, 12.581, 6.4], [0.785, 3.964, 2.831]], "Te": [[14.364, 0.847, 9.126], [6.863, 0.821, 1.037], [12.579, 10.729, 2.973], [13.164, 9.441, 6.97], [14.824, 12.282, 3.539], [3.882, 9.591, 12.349], [8.77, 13.711, 0.682], [6.187, 10.103, 14.472], [10.39, 10.783, 14.918], [11.41, 1.76, 10.055], [14.49, 4.6, 11.101], [6.972, 8.622, 5.464], [2.409, 9.879, 1.48], [14.581, 7.099, 6.806], [10.308, 7.779, 3.621], [11.641, 6.42, 9.582], [14.916, 2.872, 7.413], [10.861, 11.299, 9.125], [8.72, 2.345, 4.867], [14.188, 12.005, 9.947], [8.894, 11.312, 12.308], [11.934, 12.794, 11.474], [8.769, 6.919, 0.151], [3.913, 13.259, 3.157], [5.086, 9.797, 2.111], [2.701, 13.011, 6.822], [2.177, 14.662, 9.096], [10.811, 3.428, 7.917], [13.73, 9.046, 12.559], [8.472, 9.861, 3.182], [8.256, 12.177, 9.579], [5.725, 4.437, 6.658], [5.732, 7.055, 7.773], [6.472, 4.562, 2.77], [2.493, 4.247, 4.688], [6.02, 0.206, 3.567], [4.422, 6.079, 3.837], [1.457, 4.492, 9.148], [10.837, 14.153, 7.655], [3.038, 7.262, 7.023], [10.977, 5.28, 0.338], [11.196, 3.636, 12.268], [11.331, 7.77, 11.991], [1.812, 7.198, 1.287], [13.321, 6.827, 0.704], [5.088, 12.623, 13.848], [0.376, 7.756, 4.197], [8.156, 7.222, 12.414], [1.46, 13.028, 11.207], [1.401, 6.456, 13.54], [1.903, 0.164, 3.449], [13.071, 13.307, 6.234], [9.562, 7.227, 7.904], [0.524, 3.175, 13.295]]}}, "run_times": ["melt and quench on a learned NEP in LAMMPS, and an anneal on PET-MAD-S 1.6, 6 runs (100 atoms): 965 to 1,364 s each on 4 vCPUs (AMD EPYC).", "r²SCAN+rVV10 relaxation in VASP, 6 runs (100 atoms): 583 to 2,249 s each on 16 vCPUs (AMD EPYC, Intel Xeon).", "r²SCAN response to a field in VASP, 2 runs (100 atoms): 1,585 to 3,193 s each on 16 vCPUs (AMD EPYC, Intel Xeon).", "r²SCAN+rVV10 force constants in VASP, 2 runs (100 atoms): 542 to 1,004 s each on 16 vCPUs (AMD EPYC).", "r²SCAN+rVV10 elastic constants in VASP, 6 runs (100 atoms): 1,296 to 2,057 s each on 16 vCPUs (AMD EPYC, Intel Xeon).", "HSE06 levels in VASP, 4 runs (100 atoms): 215 to 341 s each on 16 vCPUs (AMD EPYC).", "r²SCAN optical spectrum in VASP, 4 runs (100 atoms): 433 to 710 s each on 16 vCPUs (AMD EPYC, Intel Xeon).", "r²SCAN response to a field in VASP, with no result, 2 runs: 101 to 5,140 s each on 16 vCPUs (Intel Xeon)."]}